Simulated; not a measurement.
{"formula": "FeTa2S4", "space_group": "P-3m1", "property": "plasma frequency and Fermi velocity", "method": {"name": "r²SCAN+rVV10", "program": "The DFT code and BoltzTraP2 26.3.1", "known_error": "In our tests on 28 metals, its plasma frequencies missed the measured ones by 13% in the median and were mostly too high, most of all in the magnets Fe and FeSn, at 1.7 and 2.6 times the measured."}, "notes": ["BoltzTraP2 interpolated the bands from 842 irreducible k-points. The sums over the Fermi surface are at 300 K, without spin–orbit coupling. The plasma frequency is Drude's, unscreened. All electrons are taken to have one mean free path λ, which isn't calculated. Correlations that make electrons heavier are left out.", "These are the figures of the magnetic order that is given, and can change much with that order.", "The remaining notes are on the crystal's structure and ground state.", "Without a U, r²SCAN+rVV10 can turn an insulating sulfide or selenide with moments into a metal, as r²SCAN did GaV₄S₈ in our tests, though most such metals had no gap in HSE06 either.", "r²SCAN+rVV10 can give a metal moments that are too large, or that the real one lacks, and can choose the wrong order.", "r²SCAN puts the magnetic metals Cr, Fe and Co too low in energy beside many of their compounds, so this crystal's energy above the hull may be too high."], "structure": {"cell": {"a": 3.317, "c": 12.305}, "sites": [["Fe", "1a", 0, 0, 0], ["Ta", "2c", 0, 0, 0.2551], ["S", "2d", "1/3", "2/3", 0.1241], ["S", "2d", "1/3", "2/3", 0.38]], "relaxed_in": "r²SCAN+rVV10", "starting_structure": "a calculated one from the Alexandria database"}, "values": {"plasma_frequency_eV": 2.47, "rms_fermi_velocity_1e5_m_per_s": 3.63, "resistivity_times_mean_free_path_1e-16_ohm_m2": 30.3, "lowest_plasma_frequency_eV": 0.28, "highest_plasma_frequency_eV": 3.02, "resistivity_times_mean_free_path_along_best_axis_1e-16_ohm_m2": 20.3, "resistivity_times_mean_free_path_along_worst_axis_1e-16_ohm_m2": null}, "ground_state": {"method": "r²SCAN+rVV10", "program": "dft", "energy_above_hull_meV_per_atom": 87, "magnetic_order": "antiferromagnetic"}, "notes_on_the_results": {"notes": ["The plasma frequency is 3.02 eV in the ab plane and 0.28 along c, with a root mean square of 2.47. On their own k-mesh, these sums have 0.30 states per eV and atom at the Fermi level.", "The resistivity times λ is 20.3 × 10⁻¹⁶ Ω m² in the ab plane and 2700 along c, with a harmonic mean of 30.3. A product of over 999 isn't given as a value, since it is only rough, and the k-mesh's noise can make it far too low."]}, "run_times": {"this_property": ["r²SCAN+rVV10 single point with band energies, 8 runs (14 atoms, 450 k-points, spin-polarised): from 13 s (bands at 48 k-points) to 57 s (bands at 320 k-points) on 16 vCPUs, summing to 4.7 min.", "BoltzTraP2, band interpolation and Boltzmann transport, 4 runs (14 atoms, 12 bands): from 4 s (305 irreducible k-points) to 8 s (842 irreducible k-points) on 4 vCPUs (AMD EPYC), summing to 22 s.", "Together these used 76 vCPU-minutes."]}}